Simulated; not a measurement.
{"formula": "GaAl2As3", "space_group": "Cc", "property": "Bader charges", "method": {"name": "r²SCAN, with Bader's analysis of the density", "program": "our DFT code", "known_error": "In our tests on over 100 crystals, our DFT code's and VASP's mean charges of an element differed by 0.01 e in the median, and by about 0.3 e at most, in perchlorates, where our DFT code's match a calculation with all the electrons."}, "notes": ["Sites are numbered by element in the order of the structure's list, and are given only where an element's atoms differ by 0.05 e or more.", "A Bader charge is not an oxidation state: in a salt it's usually smaller, and in an alloy it also counts how the atoms share the space.", "Our own script averages the atoms' charges, and gives any maximum of the density on a bond between two like atoms of a non-metal or metalloid to those atoms.", "The remaining notes are on the crystal's structure and ground state.", "The gap in r²SCAN is typically 20 to 30% too narrow, by our tests."], "structure": {"cell": {"a": 6.948, "b": 12.043, "c": 6.948, "beta": 109.41}, "sites": [["Ga", "4a", 0, 0.0831, 0], ["Al", "4a", 0.0001, 0.2499, 0.4999], ["Al", "4a", 0.4993, 0.0834, 0.4999], ["As", "4a", 0.3745, 0.4166, 0.1248], ["As", "4a", 0.3749, 0.2501, 0.6251], ["As", "4a", 0.3752, 0.0834, 0.125]], "relaxed_in": "r²SCAN", "starting_structure": "a calculated one from the Alexandria database"}, "values": {"mean_charges_e": {"Ga": 0.78, "Al": 2.08, "As": -1.65}, "charges_of_unlike_sites_e": {"As1": -1.43, "As2": -1.76, "As3": -1.75}, "mean_basin_volumes_Å3": {"Ga": 16.5, "Al": 7.4, "As": 35.3}}, "ground_state": {"method": "r²SCAN", "program": "our DFT code", "energy_above_hull_meV_per_atom": 3, "magnetic_order": "none"}, "run_times": {"this_property": ["Our DFT code, r²SCAN single point with Bader charges (12 atoms, 135 k-points): 41 s on 4 vCPUs (AMD EPYC)."]}}